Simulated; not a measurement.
{"formula": "CuSeF6", "space_group": "P-1", "property": "magnetic ground state among collinear orders", "method": {"name": "r²SCAN+U (U = 3 eV on Cu)", "program": "dft", "known_error": "It can choose the wrong order, or give one to a crystal that really has none, and on three antiferromagnets of divalent Cu in our tests, r²SCAN with a U made the strongest coupling 1.3 to 1.9 times the measured one. Its competing phases and elements may have used any of our builds. Put on one zero, their energies agreed within 0.13 meV per atom in nine of ten, but about one magnetic run in fifty ended in another state."}, "notes": ["The moments are spins alone, and a site's is that within a sphere whose radius is about 0.4 of its atom's shortest bond.", "A label such as F1 counts that element's sites, in the structure's order.", "In our tests on five chlorides and bromides, the gap in r²SCAN with a U was up to 1.5 eV too narrow. We have tested no fluoride, whose gap may be several eV too narrow.", "With a U, an order of the d orbitals can distort a crystal far more than it really does."], "caution": "Some of these results are doubtful; see the notes after them.", "values": {"magnetic_order": "antiferromagnetic", "kind_of_order_is_decided_in_this_method": true, "net_moment_μB_per_formula_unit": 0.0, "site_moments_μB": {"Cu": [0.8, -0.8], "F1": [0.03, -0.03]}, "list_of_orders": [{"order": "the ground state's order (spins opposed in all of the Cu–Cu pairs at 5.00 Å, all at 5.09 Å, none at 5.10 Å and none at 5.37 Å)", "energy_meV_per_magnetic_atom": -4.9}, {"order": "spins opposed in all of the Cu–Cu pairs at 5.00 Å, none at 5.09 Å, all at 5.10 Å and all at 5.37 Å", "energy_meV_per_magnetic_atom": -4.8}, {"order": "spins opposed in none of the Cu–Cu pairs at 5.00 Å, all at 5.09 Å, all at 5.10 Å and none at 5.37 Å", "energy_meV_per_magnetic_atom": -4.5}, {"order": "spins opposed in none of the Cu–Cu pairs at 5.00 Å, none at 5.09 Å, none at 5.10 Å and all at 5.37 Å", "energy_meV_per_magnetic_atom": -3.6}, {"order": "parallel spins", "energy_meV_per_magnetic_atom": 0}]}, "structure": {"cell": {"a": 4.999, "b": 5.086, "c": 5.373, "alpha": 91.81, "beta": 115.72, "gamma": 119.2}, "sites": [["Cu", "1a", 0, 0, 0], ["Se", "1g", 0, 0.5, 0.5], ["F", "2i", 0.1316, 0.8869, 0.7522], ["F", "2i", 0.1397, 0.7403, 0.2603], ["F", "2i", 0.4794, 0.6082, 0.7418]], "relaxed_in": "r²SCAN+U (U = 3 eV on Cu)", "starting_structure": "a calculated one from the Alexandria database"}, "ground_state": {"method": "r²SCAN+U", "program": "dft", "energy_above_hull_meV_per_atom": 143}, "notes_on_the_results": {"notes": ["By their coarse meshes of k-points, the list's energies can be several meV off.", "The crystal's relaxation began in space group R-3 with 8 atoms in the primitive cell, and didn't keep that symmetry.", "Spins are opposed in all of the Cu–Cu pairs at 5.00 Å and in all at 5.09 Å. The spins form alternating (1 −1 0) layers, 4.2 Å apart.", "This is the lowest state found from nine collinear starts. The list's distances and energies, per Cu, are from rougher runs with fewer k-points, on the structure relaxed from parallel spins. With the full k-points, and relaxed only where that promised a gain, this state lies 4.9 meV per Cu below parallel spins. Relaxing this order promised next to no gain, so its structure is the one to which the parallel start relaxed. The list leaves out further states, from −2.7 up.", "The electrons with a U may settle in several states, and this is the lowest that a search found in this cell. The orbitals with a U have less symmetry than the starting structure, and the atoms were free to follow. A run that starts from free atoms' orbitals, with high parallel spins, ends instead in a metal. Before DFT's relaxation, which may have begun from a structure that a learned potential had relaxed, that lies 43 meV per atom above the lowest state that a search of the orbitals finds."]}}